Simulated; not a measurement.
{"formula": "MnAl3", "space_group": "P4_2/mnm", "property": "orbital make-up of the electronic states", "method": {"name": "r²SCAN, with Löwdin's projections of the states", "program": "our DFT code", "known_error": "In our tests on 61 crystals, our DFT code and VASP agreed within 0.05 eV on a centre and 1 point on a share nine times in ten, but another choice of orbitals often changes a share by 10 to 60% of itself, and typically moves a centre by 0.1 eV, or by 0.3 for an early metal's d and 0.7 for a metal's p."}, "notes": ["Our DFT code projects the states on free atoms' orbitals, made orthogonal by Löwdin's method, and our own script averages over energy, so counts and shares are approximate.", "A shell's centre is the mean energy of the middle 80% of its filled states, over all its element's atoms, and its marks are the means around their 10% and 90% points. Its count includes its share of the bonds, so a formally empty shell has one too.", "Energies are from the Fermi level, and states are counted down to −12 eV, or −17 for Al 3p. A shell may have gaps between its marks, so its centre is a mean and needn't be a level. Weight in a distant band can pull a mark far out, and the centre too.", "Densities of states are of both spins, and are converged to about 5%, except beside narrow peaks and in dips. Those at the Fermi level are averaged over about 0.1 eV, so beside a steep edge they take in its tail.", "The rest of the states lies in shells that aren't named, such as most elements' outer s, or in no orbital, as between the atoms. Most metals' empty p shells aren't projected on, so their neighbours' counts and shares take in part of that weight.", "The remaining notes are on the crystal's structure and ground state.", "r²SCAN can give a metal moments that are too large, or that the real one lacks, and can choose the wrong order."], "caution": "The crystal's structure or ground state is in some doubt; see the notes after the results.", "values": {"filled_shells": {"Mn 3d": {"electrons_per_atom": 6.1, "centre_eV": -2.07, "lower_mark_eV": -3.9, "upper_mark_eV": -0.7}, "Al 3p": {"electrons_per_atom": 2.1, "centre_eV": -3.65, "lower_mark_eV": -7.6, "upper_mark_eV": -1.0}}, "states_at_the_fermi_level_per_eV_per_atom": 0.099, "mean_states_per_eV_per_atom_in_ranges_from_the_fermi_level": {"−1.5 to 0 eV": 0.55, "−0.3 to 0 eV": 0.12, "0 to 0.3 eV": 0.12, "0 to 1.5 eV": 0.41}, "shares_at_the_fermi_level_percent": {"Mn 3d": 50, "Al 3p": 41, "the rest": 8}, "states_at_the_fermi_level_per_eV_per_atom_of_its_element": {"Mn 3d": 0.2, "Al 3p": 0.054}}, "structure": {"cell": {"a": 6.334, "c": 6.48}, "sites": [["Mn", "4f", 0.1405, 0.1405, 0], ["Al", "4c", 0, 0.5, 0], ["Al", "8j", 0.3372, 0.3372, 0.2575]], "relaxed_in": "r²SCAN", "starting_structure": "a calculated one from the Alexandria database"}, "ground_state": {"method": "r²SCAN", "program": "our DFT code", "energy_above_hull_meV_per_atom": 90, "magnetic_order": "antiferromagnetic"}, "notes_on_the_results": {"notes": ["Within 1.5 eV of the Fermi level the density of states, per eV and atom and averaged over about 0.1 eV, is highest (0.82) at the lower end of that range. Within 1.5 eV of the Fermi level it is lowest (0.084) at +0.05 eV.", "The remaining notes are on the crystal's structure and ground state.", "Another structure of this formula, one built by analogy with a form of CrAl₃, in space group I4/mmm, lies 85 meV per atom below the crystal."]}, "run_times": {"this_property": ["Our DFT code, r²SCAN single point with density of states (16 atoms, 6×6×6 k-mesh, 1,210-point k-mesh for the density of states, spin-polarised): 68 s on 16 vCPUs (AMD EPYC)."]}}